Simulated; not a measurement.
{"formula": "Zn2V2O7", "space_group": "C2/c", "property": "point defect", "of": {"defect": "interstitial H"}, "method": {"name": "DD-RSH-CAM supercell at one k-point, with the atoms held where r²SCAN left them after a search in PBEsol, and corrected for its size", "program": "VASP 6.6.1, with our DFT code for the band gap and the permittivities, and pydefect 0.10.1 for the correction", "known_error": "This sort of defect wasn't checked systematically, but donors' levels deeper than 0.1 eV were 0.4 eV from measured ones on average, and anion vacancies' 0.2 eV."}, "notes": ["Charges from +1 to −1 were calculated, in a supercell of 88 atoms whose images lie 10.1 Å apart. There, at one mean-value k-point, away from Γ, VASP relaxed eleven defect structures with PBEsol, and then, with r²SCAN, the best at each charge that the defect held. A relaxation stops, often at its first step in the second functional, once it is predicted to gain under 4 meV more in the first or 8 meV in the second, and that gain is counted. One that runs out of steps may have up to 50 meV left. The size correction (after Kumagai and Oba) uses a static permittivity of 8.7 to 10.6 by axis.", "VASP then ran DD-RSH-CAM on four of the defect's structures and on the perfect cell, with the atoms held. Those are the states that were stable in r²SCAN or might become so, and the hybrid hasn't tested any other charge. The valence-band top is the perfect cell's highest level, moved by r²SCAN's step from its k-point to the true top, and the gap of 5.8 eV is DD-RSH-CAM's by our DFT code. DD-RSH-CAM's share of exact exchange falls from 100% at short range to 24% at long range, which is the inverse of the crystal's electronic permittivity, and is half way between at 0.4 Å. Where a band edge is made of d levels whose shell isn't full, DD-RSH-CAM's gap can be far too wide: by 1 to 3 eV in the monoxides from MnO to NiO (Liu et al., 2020, J. Phys.: Condens. Matter 32, 015502). In our tests it is 0.7 eV too wide in TiO₂, whose shell is empty, and in LiCoO₂, whose cobalt has no moment, it is 6.5 eV where HSE06 gives 4.2.", "Only its likeliest places were calculated, so a lower one may have been missed. Only the nearest neighbours are listed, so longer bonds may be left out.", "The remaining notes are on the crystal's structure and ground state.", "In our tests on thirteen oxides of pentavalent V, the gap in r²SCAN was from 13% narrower than the measured one to 30% wider, and more often wider."], "caution": "Some of these results are doubtful; see the notes after them.", "structure": {"cell": {"a": 7.47, "b": 8.262, "c": 10.1, "beta": 111.62}, "sites": [["Zn", "8f", 0.1773, 0.0744, 0.4791], ["V", "8f", 0.2436, 0.255, 0.7936], ["O", "4e", 0, 0.6879, 0.25], ["O", "8f", 0.1108, 0.096, 0.105], ["O", "8f", 0.2156, 0.2703, 0.3618], ["O", "8f", 0.2169, 0.4163, 0.1143]], "relaxed_in": "r²SCAN", "starting_structure": "a calculated one from the Materials Project"}, "values": {"host_band_gap_eV": 5.81, "stable_charges": [1, 0], "transition_levels": [{"charges": "+1/0", "above_valence_band_eV": 2.59, "below_conduction_band_eV": 3.22}]}, "ground_state": {"method": "r²SCAN", "program": "our DFT code", "energy_above_hull_meV_per_atom": 0, "magnetic_order": "none"}, "notes_on_the_results": {"notes": ["As the Fermi level rises through the gap, the defect's charge goes from +1 to 0. (+1/0) lies 2.59 eV above the valence-band top and 3.22 eV below the conduction-band bottom. No negative state was found to be stable in the gap.", "Counting from the valence-band top, the study from r²SCAN's energies, in HSE06's gap of 4.0 eV, has (+1/0) at 2.73 eV. That puts (+1/0) 1.30 eV below HSE06's conduction-band bottom.", "At a charge of +1, it has 1 O at 0.97 Å. At a charge of 0, with one unpaired electron and 92% of the atoms' spin on one V, it has 1 O at 0.97 Å.", "At a charge of 0, DD-RSH-CAM leaves a force of 1.8 eV/Å, net of any in the perfect cell, on an atom, so that state might gain up to some tenths of an eV by relaxing.", "In r²SCAN the lowest state at a charge of −1 came from the proton's own structure, and lies 0.33 eV below the best from the other starting structures. From +1 to that state the H stays bonded to O, and the highest filled orbital then has its largest share, 28%, on one V."]}, "run_times": {"this_property": ["Our DFT code, r²SCAN DFPT permittivity and Born charges with their ground state (22 atoms, 48 k-points, further k-points of its own for the field's response): 16 s on 16 vCPUs (AMD EPYC).", "Our DFT code, RPA@r²SCAN dielectric matrix at one q-point with its ground state (22 atoms, 3 k-points, 1,209 empty bands, 150 eV screening cutoff): 27 s on 16 vCPUs (AMD EPYC).", "Our DFT code, DD-RSH-CAM single point (22 atoms, 30 k-points): 93 s on 16 vCPUs (AMD EPYC).", "Our DFT code, DD-RSH-CAM's screened stand-in single point with band energies (22 atoms, 30 k-points, bands at 2 k-points): 1.9 min on 16 vCPUs (AMD EPYC).", "Our DFT code, r²SCAN single point (22 atoms, 30 k-points): 11 s on 4 vCPUs (AMD EPYC).", "Our DFT code, HSE06 single point with band energies (22 atoms, 30 k-points, bands at 2 k-points): 1.9 min on 16 vCPUs (AMD EPYC).", "Our DFT code, r²SCAN single point with band energies (22 atoms, 75 k-points, bands at 4 k-points): 13 s on 4 vCPUs (AMD EPYC).", "Our DFT code, r²SCAN DFPT Γ-point phonons, permittivity and Born charges with their ground state (22 atoms, 48 k-points, further k-points of its own for the field's response): 45 s on 16 vCPUs (AMD EPYC).", "pydefect, finite-size charge corrections, 15 runs: 2 to 3 s each on 4 vCPUs (Intel Xeon), summing to 31 s.", "Its runs, timed or not, include those on the perfect crystal, and the semilocal search for the defect's structures."]}}